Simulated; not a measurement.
{"title": "The residual resistivity of Ta (bcc) with N between the sites, 12.0 for each 100 of all its sites", "composition, at.%": {"Ta": 89.3, "N": 10.7}, "the perfect crystal": "Ta (bcc), Im-3m (229)", "series": ["The residual resistivity of Ta (bcc) with N between the sites", "The residual resistivity of Ta (bcc) with defects, about 12 for each 100 of all the crystal's sites", "The residual resistivity of conductors with N between the sites, about 12 for each 100 of all the crystal's sites"], "method": "The Kubo–Greenwood formula, summed by our own script on the levels and velocities of plane-wave PAW DFT in VASP 6.6.1, in r²SCAN, PBEsol and LDA, all on structures that PBEsol relaxed at 520 eV on 2×2×2 k-points. Each method has one self-consistent run on each cell, on 8 other inequivalent k-points, at 400 eV, with a Gaussian smearing of 0.1 eV and the PBE PAW datasets N and Ta. The runs have no spin, and no moments were tried. A periodic cell conducts perfectly by itself, so each one's conductivity, as a mean over directions, was summed with an added scattering rate η of 0.1 to 0.5 eV (a Lorentzian's half width), and fitted to 1/(ρ + aη) + cη. The result is the cells' mean ρ, and the extrapolation is our own. The atoms are at rest, so it leaves out phonons, as well as grain boundaries, surfaces, spin–orbit coupling and localisation beyond the cell.", "structures found by": "Three supercells of different shapes each had 200 Ta sites. In each, 24 N atoms were put at random, but at least 2.45 Å apart, on images of one place. That place is the lowest that the learned potential PET-MAD found for a lone one, by relaxing it from 3 holes and points between neighbours. Each cell was shaken and relaxed on PET-MAD, and PBEsol then relaxed its atoms and its cell. The disorder is frozen in, and wasn't annealed. We didn't calculate whether the crystal would hold so much, or would hold it in this form, so a real film may instead have other defects, clusters or a second phase.", "our tests": "We compared about 680 of our results with about 3 defects for each 100 sites, in PBEsol, with the dilute limit by another method and program, which they needn't match exactly. In hosts with ample carriers, about 530 defects with no spin gave a median of 0.99 times that limit, with four fifths between 0.78 and 1.22 times, and all between 0.3 and 2.5. Another 70 weak scatterers, whose limit is under 5 µΩ·cm, gave 0.8 to 2.3 times, and 34 that were run with spin 0.2 to 1.9. In semimetals and other hosts with few carriers, 46 gave 0.1 to 3.3 times. That leaves out the cases that we call unresolved and ten whose guests lay in another place, and no larger amount was compared. The functionals share these errors, so their spread is no bound on them.", "lab check": "This method narrowly passed its lab check on crystals. r²SCAN (or PBEsol, for three with moments) was off by a factor of 1.32 on average, where our limit for passing is 1.35, against the measured residual resistivities of 21 crystals with 2 to 26% of vacancies or solutes. It gave 0.6 to 1.3 times the measured value, but 3.5 times for one nitride whose perfect crystal is unstable. It put in the right order all ten pairs that differ only in amount, and whose measured values differ by over 20%. None had interstitials or exchanged atoms, and none was of NiAl, TiN, Ru, Mo, Rh or Ir.", "results": {"r²SCAN": {"the residual resistivity, in µΩ·cm": 63.2, "the same from each cell alone, µΩ·cm": [64.6, 65.6, 59.6], "the same from η of 0.2 to 0.6 eV, µΩ·cm": 64.1, "the same for the perfect crystal, which should give zero, µΩ·cm": 0.0, "states at the Fermi level, per eV and atom": 0.81, "the perfect crystal's states there": 1.2}, "PBEsol": {"the residual resistivity, in µΩ·cm": 59.9, "the same from each cell alone, µΩ·cm": [60.9, 62.1, 56.7], "the same from η of 0.2 to 0.6 eV, µΩ·cm": 60.8, "the same for the perfect crystal, which should give zero, µΩ·cm": 0.0, "states at the Fermi level, per eV and atom": 0.86, "the perfect crystal's states there": 1.3}, "LDA": {"the residual resistivity, in µΩ·cm": 58.2, "the same from each cell alone, µΩ·cm": [59.0, 60.5, 55.2], "the same from η of 0.2 to 0.6 eV, µΩ·cm": 59.2, "the same for the perfect crystal, which should give zero, µΩ·cm": 0.0, "states at the Fermi level, per eV and atom": 0.87, "the perfect crystal's states there": 1.3}}, "the methods' range, as % of their mean": 8, "the resistivity over the number of defects for each 100 of all the sites, µΩ·cm": {"r²SCAN": 5.3, "PBEsol": 5.0, "LDA": 4.9}, "each element's rough share of the states at the Fermi level within the atoms' spheres, in r²SCAN, %": {"Ta": 100, "N": 0}, "the relaxed cells, in PBEsol": {"density, g/cm³": 16.5, "the perfect crystal's density, g/cm³": 17.1, "swelling over the perfect crystal with as many sites, % by volume (unsure by 0.5 points or more)": 4.7, "a guest's mean number of host atoms within 1.25 times its distance from the second nearest": {"Ta": 6.0}, "the largest principal strain of any cell against the perfect crystal, at equal volumes, % (unsure by up to 2 points)": 2.3, "rms move of the atoms from their sites, Å": 0.22, "shortest and typical distance from an atom of the first element to the nearest of the second, Å": {"N–N": [2.78, 3.69], "N–Ta": [1.92, 2.01], "Ta–Ta": [2.54, 2.76]}}, "the first cell": {"vectors, Å": [[-3.252, -6.684, -13.43], [3.268, -13.425, 6.74], [-14.642, -1.67, 5.038]], "atoms, Å": [["N", -3.32, -6.84, -11.67], ["N", 1.62, -11.83, 3.31], ["N", -14.62, -10.02, -1.71], ["N", -13.02, -8.35, -6.73], ["N", -11.45, -9.96, 5.04], ["N", -12.96, -18.51, 0.1], ["N", -8.07, -6.78, -1.7], ["N", -9.83, -16.72, -1.65], ["N", -8.13, -15.0, 0.29], ["N", -11.39, -13.41, -5.15], ["N", -9.7, -4.98, -3.31], ["N", -11.41, -13.37, 1.79], ["N", -0.08, -15.03, 1.69], ["N", -1.68, -13.37, -1.67], ["N", -12.97, -18.41, 5.04], ["N", -6.48, -10.0, 1.65], ["N", -4.83, -11.65, 3.43], ["N", 0.01, -6.64, -1.71], ["N", -3.29, -6.73, 1.66], ["N", -6.44, -15.07, 6.88], ["N", -9.76, -13.42, -1.7], ["N", -14.68, -16.78, -1.63], ["N", -3.16, -16.83, -5.01], ["N", -8.12, -15.07, -3.65], ["Ta", -9.74, -20.04, -3.28], ["Ta", -7.96, -18.42, -4.97], ["Ta", -6.28, -16.76, -6.74], ["Ta", -6.48, -20.09, -3.28], ["Ta", -4.75, -18.4, -4.97], ["Ta", -3.21, -16.8, -7.01], ["Ta", -1.51, -15.13, -8.35], ["Ta", -1.64, -18.59, -4.96], ["Ta", -14.69, -15.09, -5.02], ["Ta", -12.97, -13.34, -6.63], ["Ta", -14.48, -18.78, -1.5], ["Ta", -13.11, -16.8, -3.25], ["Ta", -11.52, -15.42, -5.12], ["Ta", -9.86, -13.36, -6.79], ["Ta", -8.15, -11.67, -8.42], ["Ta", -6.54, -10.04, -10.05], ["Ta", -4.84, -8.38, -11.71], ["Ta", -13.07, -20.52, 0.14], ["Ta", -11.37, -18.31, -1.57], ["Ta", -9.66, -16.7, -3.68], ["Ta", -8.05, -15.1, -5.61], ["Ta", -6.41, -13.34, -6.79], ["Ta", -4.83, -11.68, -8.33], ["Ta", -3.29, -10.05, -10.0], ["Ta", -8.16, -18.26, -1.65], ["Ta", -6.53, -16.67, -3.37], ["Ta", -4.73, -15.18, -5.06], ["Ta", -3.21, -13.43, -6.7], ["Ta", -1.67, -11.75, -8.42], ["Ta", -4.99, -18.47, -1.54], ["Ta", -3.36, -16.87, -3.01], ["Ta", -1.62, -15.22, -5.05], ["Ta", 0.03, -16.88, -3.34], ["Ta", -16.33, -10.1, -6.64], ["Ta", -14.56, -8.39, -8.35], ["Ta", -14.67, -11.75, -4.98], ["Ta", -13.07, -10.36, -6.77], ["Ta", -11.45, -8.31, -8.35], ["Ta", -14.64, -14.77, -1.68], ["Ta", -12.91, -13.42, -3.48], ["Ta", -11.35, -11.39, -5.06], ["Ta", -9.73, -10.0, -6.82], ["Ta", -8.18, -8.34, -8.39], ["Ta", -6.56, -6.74, -9.99], ["Ta", -13.16, -16.51, -0.03], ["Ta", -11.33, -15.07, -1.69], ["Ta", -9.77, -13.55, -3.77], ["Ta", -8.11, -11.72, -5.16], ["Ta", -6.5, -10.05, -6.71], ["Ta", -4.93, -8.4, -8.28], ["Ta", -3.29, -6.76, -9.65], ["Ta", -11.43, -18.41, 1.7], ["Ta", -9.62, -16.64, 0.39], ["Ta", -8.33, -15.07, -1.68], ["Ta", -6.54, -13.5, -3.49], ["Ta", -4.83, -11.77, -5.07], ["Ta", -3.23, -10.07, -6.68], ["Ta", -16.18, -10.06, -3.26], ["Ta", -7.97, -18.41, 1.88], ["Ta", -6.56, -16.62, 0.15], ["Ta", -5.0, -15.06, -1.65], ["Ta", -3.21, -13.44, -3.3], ["Ta", -1.65, -11.73, -4.98], ["Ta", -3.43, -16.8, 0.06], ["Ta", -1.69, -15.38, -1.66], ["Ta", -0.11, -13.4, -3.22], ["Ta", -0.33, -16.68, 0.22], ["Ta", -14.54, -8.37, -5.06], ["Ta", -12.97, -6.34, -6.7], ["Ta", -14.58, -12.01, -1.68], ["Ta", -13.07, -10.03, -3.29], ["Ta", -11.44, -8.38, -5.17], ["Ta", -9.78, -6.65, -6.68], ["Ta", -12.91, -13.4, 0.14], ["Ta", -11.3, -11.85, -1.69], ["Ta", -9.75, -10.12, -3.42], ["Ta", -8.12, -8.44, -5.1], ["Ta", -6.57, -6.71, -6.65], ["Ta", -4.99, -5.07, -8.27], ["Ta", -13.07, -16.86, 3.48], ["Ta", -11.45, -15.39, 1.85], ["Ta", -9.8, -13.47, 0.37], ["Ta", -8.19, -11.9, -1.76], ["Ta", -6.44, -10.18, -3.48], ["Ta", -4.86, -8.37, -5.06], ["Ta", -3.29, -6.65, -6.65], ["Ta", -9.64, -16.75, 3.49], ["Ta", -8.1, -14.89, 2.26], ["Ta", -6.6, -13.41, 0.03], ["Ta", -4.86, -11.76, -1.8], ["Ta", -3.24, -10.01, -3.47], ["Ta", -1.56, -8.34, -5.17], ["Ta", -6.4, -16.37, 3.52], ["Ta", -4.92, -14.91, 1.73], ["Ta", -3.29, -13.34, -0.15], ["Ta", -1.62, -11.34, -1.72], ["Ta", -14.61, -11.62, 1.61], ["Ta", -2.09, -14.98, 1.72], ["Ta", -0.18, -13.53, -0.03], ["Ta", -12.7, -16.86, 6.6], ["Ta", -16.3, -6.57, -3.26], ["Ta", -14.58, -8.01, -1.72], ["Ta", -12.86, -6.71, -3.43], ["Ta", -13.02, -10.03, -0.16], ["Ta", -11.35, -8.45, -1.7], ["Ta", -9.63, -7.0, -3.28], ["Ta", -8.19, -4.99, -4.92], ["Ta", -13.02, -13.41, 3.29], ["Ta", -11.41, -11.35, 1.73], ["Ta", -9.75, -10.12, 0.0], ["Ta", -8.13, -8.81, -1.77], ["Ta", -6.54, -6.75, -3.33], ["Ta", -5.03, -5.03, -4.97], ["Ta", -11.29, -15.11, 5.01], ["Ta", -9.84, -13.32, 3.41], ["Ta", -8.06, -11.61, 1.73], ["Ta", -6.46, -10.13, -0.37], ["Ta", -4.84, -8.39, -1.85], ["Ta", -3.26, -6.63, -3.44], ["Ta", -1.64, -4.86, -5.11], ["Ta", -9.65, -16.76, 6.8], ["Ta", -8.01, -15.0, 5.3], ["Ta", -6.4, -13.2, 3.57], ["Ta", -4.96, -11.58, 1.42], ["Ta", -3.25, -9.94, -0.09], ["Ta", -1.51, -8.25, -1.79], ["Ta", -4.87, -15.0, 5.32], ["Ta", -3.31, -13.26, 3.44], ["Ta", -1.68, -11.66, 1.61], ["Ta", -0.02, -9.96, -0.01], ["Ta", -1.64, -15.08, 5.07], ["Ta", 0.06, -13.43, 3.21], ["Ta", -13.09, -13.52, 6.35], ["Ta", -14.2, -5.05, -1.73], ["Ta", -14.61, -8.29, 1.31], ["Ta", -12.83, -6.68, 0.0], ["Ta", -11.24, -5.03, -1.72], ["Ta", -13.03, -9.85, 3.47], ["Ta", -11.32, -8.33, 1.66], ["Ta", -9.61, -6.78, -0.09], ["Ta", -8.13, -4.77, -1.75], ["Ta", -6.54, -3.24, -3.3], ["Ta", -11.42, -11.98, 5.02], ["Ta", -9.82, -9.97, 3.48], ["Ta", -8.02, -8.48, 1.65], ["Ta", -6.52, -6.76, -0.15], ["Ta", -4.9, -4.96, -1.75], ["Ta", -3.3, -3.22, -3.44], ["Ta", -11.4, -15.08, 8.41], ["Ta", -9.75, -13.43, 6.77], ["Ta", -8.2, -11.7, 5.13], ["Ta", -6.4, -10.11, 3.66], ["Ta", -4.87, -8.37, 1.63], ["Ta", -3.27, -6.68, -0.36], ["Ta", -1.56, -5.03, -1.78], ["Ta", -8.04, -15.09, 8.45], ["Ta", -6.52, -13.06, 6.92], ["Ta", -4.73, -11.69, 5.45], ["Ta", -3.23, -10.09, 3.36], ["Ta", -1.71, -8.31, 1.71], ["Ta", -0.02, -6.64, 0.32], ["Ta", -3.14, -13.44, 6.86], ["Ta", -1.58, -11.82, 5.01], ["Ta", 0.06, -10.2, 3.32], ["Ta", -0.01, -13.54, 6.76], ["Ta", 1.64, -11.89, 5.32], ["Ta", -14.57, -5.02, 1.67], ["Ta", -13.09, -6.69, 3.33], ["Ta", -11.35, -5.11, 1.73], ["Ta", -9.7, -3.66, 0.13], ["Ta", -12.99, -10.08, 6.68], ["Ta", -11.42, -7.97, 5.08], ["Ta", -9.71, -6.69, 3.32], ["Ta", -8.01, -5.12, 1.71], ["Ta", -6.44, -3.34, 0.07], ["Ta", -11.48, -11.9, 8.4], ["Ta", -9.91, -10.1, 6.64], ["Ta", -8.18, -8.34, 5.01], ["Ta", -6.48, -6.73, 3.35], ["Ta", -4.82, -5.12, 1.65], ["Ta", -3.27, -3.36, -0.05], ["Ta", -1.65, -1.75, -1.75], ["Ta", -9.7, -13.49, 10.1], ["Ta", -8.25, -11.73, 8.5], ["Ta", -6.6, -10.08, 6.65], ["Ta", -4.84, -8.36, 5.01], ["Ta", -3.22, -6.71, 3.67], ["Ta", -1.75, -5.08, 1.73], ["Ta", -0.04, -3.36, 0.01], ["Ta", -1.53, -8.4, 5.0], ["Ta", 0.0, -6.73, 3.39], ["Ta", -12.96, -3.43, 3.3], ["Ta", -13.06, -6.6, 6.83], ["Ta", -11.43, -5.06, 5.01], ["Ta", -9.72, -3.39, 3.37], ["Ta", -8.15, -1.66, 1.74], ["Ta", -8.09, -5.05, 4.95], ["Ta", -6.48, -3.35, 3.35], ["Ta", -4.87, -1.7, 1.71], ["Ta", -14.6, -1.84, 4.76]]}, "run_times": ["relaxations with the learned potential PET-MAD, and not DFT, 5 runs (55 to 224 atoms): 25 to 104 s each on 4 vCPUs (AMD EPYC).", "PBEsol relaxation, in VASP, 5 runs (200 to 224 atoms): 633 to 10,490 s each on 32 vCPUs (AMD EPYC, Intel Xeon).", "r²SCAN single point with optical matrix elements, in VASP, 6 runs (200 to 224 atoms): 2,791 to 5,766 s each on 32 vCPUs (AMD EPYC, Intel Xeon).", "PBEsol single point with optical matrix elements, in VASP, 6 runs (200 to 224 atoms): 971 to 4,247 s each on 32 vCPUs (AMD EPYC).", "LDA single point with optical matrix elements, in VASP, 6 runs (200 to 224 atoms): 1,399 to 4,044 s each on 32 vCPUs (AMD EPYC)."]}